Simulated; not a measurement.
{"formula": "K3Mn(AsO4)2", "space_group": "C2/m", "property": "refractive index and optical absorption", "method": {"name": "r²SCAN+U by independent particles, moved to HSE06's gap, without excitons, local fields, phonons or spin–orbit coupling", "program": "dft", "known_error": "We have no test on magnets, and in our tests on 54 other crystals with direct gaps over 1.2 eV, it missed the refractive index measured below the gap by 3% on average."}, "notes": ["In a magnet one shift for all transitions is crude, and those within an ion's own shell, which colour many such crystals, are missing.", "The onsets share the error of HSE06's gap. In our tests on 44 magnetic insulators of 3d metals, HSE06 missed the measured gap, mostly an edge of absorption, by 0.7 eV on average, and was usually too wide.", "The remaining notes are on the crystal's structure and ground state.", "In our tests on oxides, the gap in r²SCAN with a U missed measured ones by 0.5 eV on average, and was about as often too wide as too narrow.", "r²SCAN+U can choose the wrong magnetic order, or give one to a crystal that really has none.", "With a U, an order of the d orbitals can distort a crystal far more than it really does."], "structure": {"cell": {"a": 9.542, "b": 5.467, "c": 7.843, "beta": 91.16}, "sites": [["K", "2a", 0, 0, 0], ["K", "4i", 0.3036, 0, 0.7724], ["Mn", "2c", 0, 0, 0.5], ["As", "4i", 0.3548, 0, 0.3059], ["O", "4i", 0.225, 0, 0.4435], ["O", "4i", 0.296, 0, 0.1041], ["O", "8j", 0.0376, 0.247, 0.6762]], "relaxed_in": "r²SCAN+U (U = 1.7 eV on Mn)", "starting_structure": "a calculated one from the Alexandria database"}, "values": {"refractive_index_at_long_wavelengths": 1.76, "electronic_permittivity": 3.08, "refractive_index_at_589_nm": 1.8, "refractive_index_at_589_nm_by_polarisation": {"at 25° from a": 1.73, "at 27° from c": 1.83, "along b": 1.83}, "birefringence_at_long_wavelengths": 0.078, "birefringence_at_589_nm": 0.106, "abbe_number": 23, "onset_of_direct_absorption_at_1_per_μm_eV": 3.68, "onset_above_band_gap_eV": 0.69, "onset_of_direct_absorption_at_10_per_μm_eV": 3.73, "direct_absorption_at_589_nm_per_μm": 0, "efficiency_of_an_ideal_solar_cell_0.5_μm_thick_by_direct_absorption_percent": 0.9}, "ground_state": {"method": "r²SCAN+U", "program": "dft", "energy_above_hull_meV_per_atom": 15, "magnetic_order": "antiferromagnetic"}, "notes_on_the_results": {"notes": ["Every transition is moved up by 1.47 eV, which makes the least direct gap 3.00 eV, as in HSE06. That is also its band gap, to within 0.02 eV.", "The transition across r²SCAN+U's least direct gap is forbidden or nearly so: its Kane energy 2|p|²/m is under 0.01 eV. No transition at that point up to 3.0 eV higher has a mean Kane energy of 1 eV.", "Direct absorption that is under 1 per μm, but can still matter in a thick piece, begins at the least direct gap of 3.00 eV.", "Some polarisation reaches 1 per μm at 3.67 eV, and at 4.84 eV all of them do, a spread of 1.17 eV. The first polarisation lies at 34° from c and the last at 27° from a, 83° apart.", "Up to 10 eV, the mean ε₂, smoothed by 0.1 eV, has peaks of 1.0 at 3.8 eV, 1.5 at 4.9 eV and 2.4 at 7.9 eV.", "Sunlight (AM1.5G) offers 1.9 mA/cm² above the band gap of 2.99 eV, of which a film 500 nm thick on a mirror, with no reflection at its front, absorbs 0.4. With only the radiative loss of a perfect absorber with that gap, a film's efficiency would be 0.9%.", "The remaining notes are on the crystal's structure and ground state.", "The crystal's relaxation began in space group P-3m1 with 14 atoms in the primitive cell, and didn't keep that symmetry."]}, "run_times": {"this_property": ["HSE06 single point with band energies (28 atoms, 30 k-points, bands at 6 k-points, spin-polarised): 3.7 min on 16 vCPUs (Intel Xeon).", "r²SCAN+U single point with independent-particle optics (28 atoms, 96 k-points, 48-point k-mesh for the optics, 217 bands, k·p interpolation between the k-points, spin-polarised): 2.8 min on 16 vCPUs (Intel Xeon).", "r²SCAN+U single point with independent-particle optics (28 atoms, 96 k-points, 1 k-point for the optics, 51 empty bands, spin-polarised): 53 s on 16 vCPUs (Intel Xeon).", "Together these used 2.0 vCPU-hours."]}}